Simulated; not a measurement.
{"formula": "K2ZrIrO6", "space_group": "Fm-3m", "property": "magnetic ground state among collinear orders", "method": {"name": "r²SCAN", "program": "dft", "known_error": "On oxides and halides that come out as metals without a U in our tests, it told rightly whether a magnet has a net moment or is an antiferromagnet in 25 of 44, and gave moments to 32 of 38 that have no magnetic order. Its competing phases and elements may have used any of our builds. Put on one zero, their energies agreed within 0.13 meV per atom in nine of ten, but about one magnetic run in fifty ended in another state."}, "notes": ["The moments are spins alone, and a site's is that within a sphere whose radius is about 0.4 of its atom's shortest bond. That holds only a third to three quarters of a 4d or 5d ion's spin.", "The values with spin–orbit coupling rest on a further run, with no atom moved and the spins started along c. All the others leave it out.", "Without a U, r²SCAN can turn an insulating oxide or halide with moments into a metal.", "The magnetic orders were compared without spin–orbit coupling, which is strong on Ir, and can change which is lowest.", "r²SCAN can give a metal moments that are too large, or that the real one lacks, and can choose the wrong order."], "caution": "Some of these results are doubtful; see the notes after them.", "values": {"magnetic_order": "antiferromagnetic", "kind_of_order_is_decided_in_this_method": true, "net_moment_μB_per_formula_unit": 0.0, "site_moments_μB": {"Ir": [0.94, -0.94], "O": [0.14, -0.14]}, "with_spin_orbit": {"sizes_of_spin_moments_μB": {"Ir": 0.91}}, "without_it_on_the_same_k_points": {"sizes_of_spin_moments_μB": {"Ir": 0.92}}, "list_of_orders": [{"order": "the ground state's order (spins opposed in 2/3 of the Ir–Ir pairs at 5.67 Å)", "energy_meV_per_magnetic_atom": -147}, {"order": "spins opposed in half of the Ir–Ir pairs at 5.67 Å", "energy_meV_per_magnetic_atom": -107}, {"order": "parallel spins", "energy_meV_per_magnetic_atom": -1.7}, {"order": "no moments", "energy_meV_per_magnetic_atom": 106}]}, "structure": {"cell": {"a": 8.022}, "sites": [["K", "8c", 0.25, 0.25, 0.25], ["Zr", "4a", 0, 0, 0], ["Ir", "4b", 0.5, 0.5, 0.5], ["O", "24e", 0.2601, 0, 0]], "relaxed_in": "r²SCAN", "starting_structure": "a calculated one from the Open Quantum Materials Database"}, "ground_state": {"method": "r²SCAN", "program": "dft", "energy_above_hull_meV_per_atom": 0}, "notes_on_the_results": {"notes": ["By their coarse meshes of k-points, the list's energies can be several meV off.", "Spins are opposed in 2/3 of the Ir–Ir pairs at 5.67 Å and in none at 8.02 Å. The spins form alternating (100) layers, 4.0 Å apart.", "This is the lowest state found from 14 collinear starts. The list's distances and energies, per Ir, are from rougher runs with fewer k-points, on the structure relaxed from parallel spins. With the full k-points, and relaxed only where that promised a gain, this state lies 144 meV per Ir below the state that is the list's zero. Relaxing this order promised next to no gain, so its structure is the one to which the parallel start relaxed."]}}